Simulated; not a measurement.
{"formula": "Tl3Sm2HoTe6", "space_group": "C2/m", "property": "band gap", "method": {"name": "HSE06, without phonons or spin–orbit coupling, but for the values that name the coupling", "program": "our DFT code", "known_error": "In our tests on six semiconductors with 4f electrons in the core, HSE06's gap was narrower than the measured one, mostly an edge of absorption, by 0.35 eV on average and by up to 0.6."}, "notes": ["HSE06's band edges were sought on its k-mesh, at points where the ground state's bands lie at or near their edges, and where its own levels pointed to a narrower gap. So a place that symmetry doesn't fix is usually taken from those bands, and is only rough.", "Real 4f levels can lie within the gap, and absorb light below it.", "Coordinates of k are in the reciprocal axes of the conventional cell.", "The remaining notes are on the crystal's structure and ground state.", "Sm and Ho are calculated as trivalent, with their 4f electrons held in the core, so those moments and levels are left out. Their PAW files are pslibrary's, regenerated with an added f projector that was set by agreement with VASP.", "Sm's empty 4f level may really lie below the conduction band, and narrow the gap.", "The ground state's values with spin–orbit coupling are our DFT code's without it, plus the changes that VASP finds in r²SCAN, since our DFT code can't add it with our PAW files that hold 4f electrons in the core."], "caution": "The crystal's structure or ground state is in some doubt; see the notes after the results.", "values": {"band_gap_eV": 0.93, "gap_type": "indirect", "valence_top_at": "zone-boundary point k = (0, 0, 0.5)", "conduction_bottom_at": "zone-boundary point k = (0.5, 0.5, −0.5)", "least_direct_gap_eV": 1.67, "least_direct_gap_at": "near k = (0, 0.1, 0.5)", "band_gap_with_spin_orbit_eV": 0.81, "least_direct_gap_with_spin_orbit_eV": 1.45}, "structure": {"cell": {"a": 7.701, "b": 13.337, "c": 8.482, "beta": 107.61}, "sites": [["Tl", "2a", 0, 0, 0], ["Tl", "4g", 0, 0.3312, 0], ["Sm", "4h", 0, 0.1663, 0.5], ["Ho", "2d", 0, 0.5, 0.5], ["Te", "4i", 0.2459, 0, 0.7195], ["Te", "8j", 0.2362, 0.3363, 0.7176]], "relaxed_in": "r²SCAN+rVV10", "starting_structure": "a calculated one from the Alexandria database"}, "ground_state": {"method": "r²SCAN+rVV10", "program": "our DFT code", "energy_above_hull_meV_per_atom": 1, "band_gap_eV": 0.71, "band_gap_with_spin_orbit_eV": 0.59, "magnetic_order_without_4f_moments": "none"}, "notes_on_the_results": {"notes": ["The gap with spin–orbit coupling is HSE06's, less the 0.12 eV that the coupling takes from the gap in VASP's r²SCAN on this structure. That is only an estimate, and may be too wide, since VASP's band edges weren't searched for. The least direct gap with it is estimated in the same way. The coupling can't be added in our DFT code, since our PAW files with 4f electrons in the core are only scalar-relativistic.", "The remaining notes are on the crystal's structure and ground state.", "The ground state's band edges weren't searched for again with spin–orbit coupling, so its gap with that may be too wide."]}, "run_times": {"this_property": ["Our DFT code, HSE06 single point with band energies (12 atoms, 36 k-points, bands at 5 k-points): 3.3 min on 32 vCPUs (Intel Xeon)."]}}